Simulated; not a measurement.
{"formula": "YPt2In", "space_group": "P6_3/mmc", "property": "Raman spectrum", "method": {"name": "harmonic modes at Γ, from force constants by perturbation theory in r²SCAN", "program": "The DFT code, with our own scripts for the modes and their symmetries", "known_error": "In our tests on 8 metals, half of 23 measured Raman lines were met within 2.1%, but three were 13 to 15% off."}, "notes": ["The lines' areas aren't calculated.", "The k-points can move a metal's low modes far: in our tests a denser mesh raised one by half in one metal, and made a large imaginary one real in another.", "The values leave out spin–orbit coupling."], "caution": "Some of these results are doubtful; see the notes after them.", "values": {"lines_allowed_by_symmetry": 4, "strongest_line_cm-1": null, "strongest_line_percent_of_area": null, "strongest_line_efficiency_1e-9_per_cm_per_sr": null, "total_efficiency_1e-9_per_cm_per_sr": null, "lines": [{"frequency_cm-1": 85, "symmetry": "E2g", "kinetic_energy_and_motion": "Pt 83%, Y 17%"}, {"frequency_cm-1": 93, "symmetry": "E1g", "kinetic_energy_and_motion": "Pt 100%"}, {"frequency_cm-1": 105, "symmetry": "A1g", "kinetic_energy_and_motion": "Pt 100%"}, {"frequency_cm-1": 136, "symmetry": "E2g", "kinetic_energy_and_motion": "Y 83%, Pt 17%"}], "optical_modes_by_where_symmetry_allows_them": {"Raman": "A1g + E1g + 2E2g", "infrared": "2A2u + 2E1u", "neither Raman nor infrared": "2B1g + 2B2u + 2E2u"}}, "structure": {"cell": {"a": 4.548, "c": 9.015}, "sites": [["Y", "2c", "1/3", "2/3", 0.25], ["Pt", "4f", "1/3", "2/3", 0.591], ["In", "2a", 0, 0, 0]], "relaxed_in": "r²SCAN", "starting_structure": "a calculated one from the Materials Project"}, "ground_state": {"method": "r²SCAN", "program": "dft", "energy_above_hull_meV_per_atom": 0, "magnetic_order": "none"}, "notes_on_the_results": {"notes": ["In r²SCAN the crystal has no gap, so any laser would be in resonance.", "A separate calculation of its harmonic spectrum, by frozen waves, found no imaginary mode at its own wavevectors."]}, "run_times": {"this_property": ["r²SCAN DFPT Γ-point phonons with their ground state (8 atoms, 726 k-points): 4.5 min on 16 vCPUs (AMD EPYC)."]}}